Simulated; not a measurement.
{"guest": "Sb", "face": "Mo(111)", "about": "Sb in place of Mo, from the face inwards. That bears on whether it gathers at the face of a growing film of Mo, or is buried in it. The face was cut from the crystal with a = 3.15 Å.", "method": "Plane-wave PAW DFT in VASP 6.6.1, with its usual datasets at 450 eV. rev-vdW-DF2 made the structures, from the proposals of the learned potential PET-MAD. RPBE, BEEF-vdW and r²SCAN+rVV10 are single points on those, with all lengths scaled to each one's own lattice. The face is an ideal one, in a small cell with no other defect, and energies are electronic unless they say otherwise. The slab is Mo36, 9.7 Å thick with its lowest 9 atoms held, in a cell of 0.52 nm² by 23.5 Å. Its k-mesh is 3×3 for structures and 5×5 for energies, which are extrapolated from a Gaussian smearing of 0.2 eV, and have a dipole correction. The slab's runs have no spin, and each state was tested for a magnet from one start in rev-vdW-DF2. As the clean slab relaxed, an atom moved by 0.34 Å from the ideal cut. Against rev-vdW-DF2's, lengths are +0.9% in RPBE, +0.6% in BEEF-vdW, +0.0% in r²SCAN+rVV10. The guest is counted from SbH3 less 3/2 H2, in the gas, and the atom that it replaces from solid Mo.", "search": "One Mo atom was replaced in each of 4 of its planes. At each site, PET-MAD relaxed 32 starts up to 1.5 Å off the site, and DFT the lowest one or two that stayed within 2.4 Å of it and left the other atoms on theirs. Any structure in which whole planes of the film had slid was set aside, even if lower, since these values are for the unfaulted film. The guest may be lower between the atoms, on top of the face, or where a neighbour has filled the site, none of which is sought here, and nor is any barrier.", "known_errors": ["Our check against measurements, mostly quoted ones, had only lone atoms in pure metals, with no halogen and only two on a lattice site. It added the interstitials' zero-point energies. For the deepest H's energy against the enthalpy of solution in the bulk, in 14 cases (H), rev-vdW-DF2 was off by a mean 0.11 eV (24% of their mean size), and by 21% in the changes between them, which met our mark. The first figure is 42% in RPBE, 52% in BEEF-vdW and 23% in r²SCAN+rVV10. For the face's state against the deepest, beside the enthalpy of segregation, in 15 cases (C, S, Si and H), rev-vdW-DF2 was off by a mean 0.29 eV (23% of their mean size), and by 56% in the changes between them, which missed our mark. The first figure is 25% in RPBE, 25% in BEEF-vdW and 30% in r²SCAN+rVV10. Those on a lattice site were off by 0.70 eV (50%) and 0.75 eV (79%), against measurements that we had marked beforehand as weak.", "In random samples, the differences between a case's states and tops moved by a mean 0.01 eV (1% of their mean size) and at most 0.10 eV, in 174 cases, with two more k-points each way in rev-vdW-DF2. Lone atoms' formation energies then moved by a mean 0.01 eV (1% of their mean size) and at most 0.14 eV, in 171 cases. The Bader charges' grid wasn't tested.", "Our DFT code, a second code with its own datasets, differed on the energies between states and tops by a mean 0.02 eV (1% of their mean size) and at most 0.14 eV, in 122 cases, and in r²SCAN+rVV10 by a mean 0.02 eV (1% of their mean size) and at most 0.15 eV, in 122 cases. It didn't repeat the formation energies.", "On lattice sites, a larger slab moved those differences in rev-vdW-DF2 by a mean 0.11 eV (13% of their mean size) and at most 0.53 eV, in 18 cases, and the formation energies by a mean 0.09 eV (5% of their mean size) and at most 0.59 eV, in 20 cases.", "Between the atoms, a larger slab moved those differences in rev-vdW-DF2 by a mean 0.08 eV (4% of their mean size) and at most 0.37 eV, in 9 cases, and the formation energies by a mean 0.05 eV (4% of their mean size) and at most 0.20 eV, in 9 cases.", "With three times the starts, on the same potential, 1 of 119 states and 1 of 15 tops were new or over 0.05 eV lower."], "sites": [{"site_under_the_outermost_atoms_Å": 0.0, "the_guest_lies": "in the site", "formation_energy_eV": {"rev-vdW-DF2": -3.7, "RPBE": -3.1, "BEEF-vdW": -3.52, "r²SCAN+rVV10": -3.8, "range": "0.70 eV, 20% of their mean size", "signs": "agree"}, "energy_over_that_at_5.2_Å_eV": {"rev-vdW-DF2": -3.39, "RPBE": -3.28, "BEEF-vdW": -3.29, "r²SCAN+rVV10": -3.48, "range": "0.20 eV, 6% of their mean size", "signs": "agree"}, "in_rev-vdW-DF2": {"move_off_the_site_Å": 0.45, "height_over_the_clean_face's_outermost_atoms_Å": 0.45, "nearest_neighbours_Å": {"Mo": [2.87, 2.87, 2.87, 2.9, 3.19, 3.19, 3.19]}, "bader_charge_e": -0.32, "largest_move_of_a_film_atom_Å": 0.07, "it_and_its_neighbours_Å": "Sb 0.00 0.00 0.45; Mo 1.31 -2.27 -0.73; Mo -2.62 0.00 -0.73; Mo 1.31 2.27 -0.73; Mo 0.00 0.00 -2.45; Mo 2.52 0.00 -1.51; Mo -1.26 -2.18 -1.51; Mo -1.26 2.18 -1.51"}}, {"site_under_the_outermost_atoms_Å": 0.7, "the_guest_lies": "beside or over the vacancy, rather than in it", "formation_energy_eV": {"rev-vdW-DF2": -2.18, "RPBE": -1.64, "BEEF-vdW": -2.0, "r²SCAN+rVV10": -2.22, "range": "0.58 eV, 29% of their mean size", "signs": "agree"}, "energy_over_that_at_5.2_Å_eV": {"rev-vdW-DF2": -1.88, "RPBE": -1.83, "BEEF-vdW": -1.77, "r²SCAN+rVV10": -1.9, "range": "0.13 eV, 7% of their mean size", "signs": "agree"}, "in_rev-vdW-DF2": {"move_off_the_site_Å": 0.89, "height_over_the_clean_face's_outermost_atoms_Å": 0.16, "nearest_neighbours_Å": {"Mo": [2.74, 2.74, 2.74, 2.97, 2.97, 2.97]}, "bader_charge_e": -0.4, "largest_move_of_a_film_atom_Å": 0.17, "it_and_its_neighbours_Å": "Sb 0.00 0.00 0.16; Mo -1.37 -2.37 -0.03; Mo -1.37 2.37 -0.03; Mo 2.73 0.00 -0.03; Mo -2.49 0.00 -1.45; Mo 1.25 -2.16 -1.46; Mo 1.25 2.16 -1.46"}}, {"site_under_the_outermost_atoms_Å": 2.5, "the_guest_lies": "in the site", "formation_energy_eV": {"rev-vdW-DF2": -0.04, "RPBE": 0.45, "BEEF-vdW": 0.03, "r²SCAN+rVV10": -0.04, "range": "0.49 eV, 350% of their mean size", "signs": "differ"}, "energy_over_that_at_5.2_Å_eV": {"rev-vdW-DF2": 0.26, "RPBE": 0.26, "BEEF-vdW": 0.26, "r²SCAN+rVV10": 0.28, "range": "0.02 eV, 8% of their mean size", "signs": "agree"}, "in_rev-vdW-DF2": {"move_off_the_site_Å": 0.01, "height_over_the_clean_face's_outermost_atoms_Å": -2.46, "nearest_neighbours_Å": {"Mo": [2.66, 2.78, 2.78, 2.78, 2.78, 2.86, 2.86, 2.86, 3.1, 3.1, 3.1, 3.13, 3.13, 3.13]}, "bader_charge_e": -0.23, "largest_move_of_a_film_atom_Å": 0.19, "it_and_its_neighbours_Å": "Sb 0.00 0.00 -2.46; Mo 0.00 0.00 0.19; Mo 1.32 2.28 -3.36; Mo 1.32 -2.28 -3.36; Mo 0.00 0.00 -5.25; Mo -2.64 0.00 -3.36; Mo 2.63 0.00 -1.36; Mo -1.32 2.28 -1.36; Mo -1.32 -2.28 -1.36; Mo 1.27 2.19 -0.68; Mo 1.27 -2.20 -0.68; Mo -2.53 0.00 -0.68; Mo 2.57 0.00 -4.25; Mo -1.29 2.23 -4.25; Mo -1.29 -2.23 -4.25"}}, {"site_under_the_outermost_atoms_Å": 5.2, "the_guest_lies": "in the site", "formation_energy_eV": {"rev-vdW-DF2": -0.3, "RPBE": 0.18, "BEEF-vdW": -0.23, "r²SCAN+rVV10": -0.32, "range": "0.50 eV, 194% of their mean size", "signs": "differ"}, "in_rev-vdW-DF2": {"move_off_the_site_Å": 0.1, "height_over_the_clean_face's_outermost_atoms_Å": -5.1, "nearest_neighbours_Å": {"Mo": [2.74, 2.78, 2.79, 2.79, 2.79, 2.8, 2.8, 2.8, 3.14, 3.14, 3.14, 3.26, 3.26, 3.26]}, "bader_charge_e": -0.35, "largest_move_of_a_film_atom_Å": 0.13, "it_and_its_neighbours_Å": "Sb 0.00 0.00 -5.10; Mo 0.00 0.00 -7.84; Mo 0.00 0.00 -2.32; Mo -1.32 2.29 -4.22; Mo 2.64 0.00 -4.22; Mo -1.32 -2.29 -4.22; Mo 1.30 2.26 -6.13; Mo -2.60 0.00 -6.13; Mo 1.30 -2.26 -6.13; Mo 1.28 2.22 -3.29; Mo -2.57 0.00 -3.29; Mo 1.28 -2.22 -3.29; Mo -1.29 2.24 -7.08; Mo 2.58 0.00 -7.08; Mo -1.29 -2.24 -7.08"}}], "run_times": ["rev-vdW-DF2 single points on a crystal at several volumes in VASP (1 atoms): 353 s on 16 vCPUs (AMD EPYC).", "RPBE single points on a crystal at several volumes in VASP (1 atoms): 25 s on 16 vCPUs (AMD EPYC).", "BEEF-vdW single points on a crystal at several volumes in VASP (1 atoms): 420 s on 16 vCPUs (AMD EPYC).", "r²SCAN+rVV10 single points on a crystal at several volumes in VASP (1 atoms): 94 s on 16 vCPUs (AMD EPYC).", "a search with the learned potential PET-MAD, 5 runs (36 atoms): 38 to 62 s each on 16 vCPUs (AMD EPYC, Intel Xeon).", "rev-vdW-DF2 relaxation of a slab in VASP, with the learned potential PET-MAD choosing the steps, 7 runs (36 atoms): 417 to 1,096 s each on 16 vCPUs (AMD EPYC, Intel Xeon).", "rev-vdW-DF2 single point on a slab in VASP, with Bader's charges by critic2, 5 runs (36 atoms): 460 to 725 s each on 16 vCPUs (AMD EPYC, Intel Xeon).", "RPBE, BEEF-vdW and r²SCAN+rVV10 single points on a slab in VASP, 5 runs (36 atoms): 1,402 to 2,522 s each on 16 vCPUs (AMD EPYC, Intel Xeon).", "rev-vdW-DF2 test for spin in VASP, 5 runs (36 atoms): 1,136 to 1,579 s each on 16 vCPUs (AMD EPYC, Intel Xeon).", "rev-vdW-DF2 relaxation of a molecule, and its single points in four functionals, in VASP, 2 runs (2 to 4 atoms): 132 to 213 s each on 16 vCPUs (AMD EPYC)."]}